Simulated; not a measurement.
{"formula": "Nb3Au", "space_group": "Pm-3n", "property": "shifts of the vibrations at Γ with pressure", "method": {"name": "harmonic modes at Γ, from force constants by displacements in r²SCAN, in cells with 2% less and more volume, with the shape and atoms relaxed, in the same magnetic order", "program": "The DFT code, with our own scripts for the modes and their slopes", "known_error": "In our only test on a metal, Sb, the slope was nearly twice the measured one, while in 14 insulators without moments, half of 62 measured slopes, all under 10 cm⁻¹ per GPa, were met within 0.4."}, "notes": ["A Grüneisen parameter is −d ln ν/d ln V, and a slope is that times the frequency over the bulk modulus, both at zero pressure and 0 K.", "In our tests, two codes' Grüneisen parameters differed by up to 0.15 for lines above 170 cm⁻¹, and mostly by up to 0.4 for those from 90 to 150, and none under 90 was compared. For a line near 90 cm⁻¹ that pressure softens fast, they were −5.9 and −4.4.", "The k-points can move a metal's low modes far: in our tests a denser mesh raised one by half in one metal, and made a large imaginary one real in another.", "The values leave out spin–orbit coupling."], "caution": "Some of these results are doubtful; see the notes after them.", "values": {"highest_mode_slope_cm-1_per_GPa": null, "highest_mode_gruneisen_parameter": null, "least_gruneisen_parameter_of_modes_from_50_cm-1": null, "modes": [{"frequency_cm-1": 74, "symmetry": "T2u", "allowed_in": "neither Raman nor infrared", "gruneisen_parameter": 3.0, "slope_cm-1_per_GPa": 1.2, "kinetic_energy_and_motion": "Au 72%, Nb 28%"}, {"frequency_cm-1": 106, "symmetry": "T1g", "allowed_in": "neither Raman nor infrared", "gruneisen_parameter": 0.9, "slope_cm-1_per_GPa": 0.5, "kinetic_energy_and_motion": "Nb 100%"}, {"frequency_cm-1": 126, "symmetry": "T1u", "allowed_in": "infrared", "gruneisen_parameter": 1.6, "slope_cm-1_per_GPa": 1.1, "kinetic_energy_and_motion": "Nb 92%"}, {"frequency_cm-1": 149, "symmetry": "T1u", "allowed_in": "infrared", "gruneisen_parameter": 2.2, "slope_cm-1_per_GPa": 1.7, "kinetic_energy_and_motion": "Au 50%, Nb 50%"}, {"frequency_cm-1": 168, "symmetry": "T2g", "allowed_in": "Raman", "gruneisen_parameter": 0.9, "slope_cm-1_per_GPa": 0.8, "kinetic_energy_and_motion": "Nb 100%"}, {"frequency_cm-1": 174, "symmetry": "T2u", "allowed_in": "neither Raman nor infrared", "gruneisen_parameter": 2.43, "slope_cm-1_per_GPa": 2.2, "kinetic_energy_and_motion": "Nb 72%, Au 28%"}, {"frequency_cm-1": 233, "symmetry": "Eg", "allowed_in": "Raman", "gruneisen_parameter": null, "slope_cm-1_per_GPa": null, "kinetic_energy_and_motion": "Nb 100%"}, {"frequency_cm-1": 240, "symmetry": "A2g", "allowed_in": "neither Raman nor infrared", "gruneisen_parameter": null, "slope_cm-1_per_GPa": null, "kinetic_energy_and_motion": "Nb 100%"}], "bulk_modulus_GPa": 191}, "structure": {"cell": {"a": 5.218}, "sites": [["Nb", "6c", 0.25, 0, 0.5], ["Au", "2a", 0, 0, 0]], "relaxed_in": "r²SCAN", "starting_structure": "a measured one from the Crystallography Open Database"}, "ground_state": {"method": "r²SCAN", "program": "dft", "energy_above_hull_meV_per_atom": 5, "magnetic_order": "ferromagnetic", "kind_of_order_is_decided_in_this_method": false}, "notes_on_the_results": {"notes": ["In frozen waves, with the same functional and other k-points, the mode nearest to the one at 233 cm⁻¹ lies at 221, so that frequency is doubtful.", "In frozen waves, with the same functional and other k-points, the mode nearest to the one at 240 cm⁻¹ lies at 221, so that frequency is doubtful.", "The lines at 233 and 240 cm⁻¹ move too unevenly on the two sides to have a single slope. Squeezing and stretching give Grüneisen parameters of 0.53 and 1.42 at 233 cm⁻¹; −2.39 and 0.05 at 240 cm⁻¹. Any other figure for such a line is the mean of the two sides', and counts as no value.", "If it's really a metal, free electrons largely hide the infrared lines.", "Its harmonic spectrum, by frozen waves, has a mode of 75i cm⁻¹ at X, so the crystal may distort at 0 K, and all of this is for the undistorted structure. r²SCAN can invent an imaginary mode in a magnetic metal: in our test it gave a stable ferromagnet (hcp Co) a large one, in two programs.", "The remaining notes are on the crystal's structure and ground state.", "The magnetic order is undecided, since the lowest states are too close to rank with confidence. DFT often gives a metal weak moments that the real one lacks, so this one's may not be real."]}, "run_times": {"this_property": ["r²SCAN relaxation in a fixed cell, 3 runs (8 atoms, 686 k-points, spin-polarised, 1 step): 8 to 10 s each on 16 vCPUs (AMD EPYC), summing to 26 s.", "r²SCAN finite-difference Γ-point phonons with their ground state, 3 runs (8 atoms, 686 k-points, spin-polarised): 95 s to 2.0 min each on 16 vCPUs (AMD EPYC), summing to 5.3 min.", "Together these used 91 vCPU-minutes."]}}